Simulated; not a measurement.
{"formula": "PbBi2Nb2O9", "space_group": "Cmc2_1", "property": "phonon spectrum", "method": {"name": "harmonic phonons by finite displacements in r²SCAN", "program": "The DFT code for the forces and phonopy 4.13 for the interpolation, with our own scripts for the force constants and sums", "known_error": "In our tests of r²SCAN on insulators without moments, the highest optical frequency at Γ, without any longitudinal shift, was typically 1.3% from the measured one (91 crystals) and the entropy at 298 K 1.2% (62), with nine in ten within about 6 and 4%, but one soft polar mode was 30% too low."}, "notes": ["The force constants are from frozen waves at 6 distinct wavevectors, on a superlattice that is at least 11 Å across.", "The LO–TO splitting is from Born charges and ε∞ found by perturbation theory with r²SCAN.", "The sums over the modes are given whether or not the crystal survives to each temperature, and leave out anharmonicity and thermal expansion.", "An instability between the calculated wavevectors could be missed, as could a weak one to a uniform strain.", "The Debye temperature is that of a Debye spectrum with the same mean frequency, and can lie far from the usual one, which rests on the sound waves.", "The dispersion's lines are in the reciprocal axes of the conventional cell, and run from Γ up to the wave that doubles the primitive cell. A point with * is interpolated, which is least sure for the lowest branches, and can make a real mode imaginary. At ζ = 0 the longitudinal modes have their shift for that direction.", "Wavevectors q are in the reciprocal axes of the conventional cell.", "The vibrations are calculated without spin–orbit coupling, which can shift them with such heavy atoms."], "structure": {"cell": {"a": 24.987, "b": 5.599, "c": 5.64}, "sites": [["Pb", "4a", 0, 0.2457, 0], ["Bi", "8b", 0.2001, 0.2788, 0.062], ["Nb", "8b", 0.0848, 0.2496, 0.4782], ["O", "4a", 0, 0.2095, 0.4309], ["O", "8b", 0.071, 0.4879, 0.7079], ["O", "8b", 0.0858, 0.0204, 0.1792], ["O", "8b", 0.158, 0.3081, 0.4372], ["O", "8b", 0.2498, 0.0199, 0.2608]], "relaxed_in": "r²SCAN", "starting_structure": "a calculated one from the Materials Project"}, "values": {"has_imaginary_modes": false, "highest_frequency_cm-1": 883, "optical_frequencies_at_gamma_cm-1": [39, 42, 44, 46, 60, 69, 70, 72, 75, 82, 86, 87, 93, 93, 100, 106, 107, 113, 120, 121, 139, 139, 143, 148, 152, 153, 165, 200, 204, 210, 214, 227, 228, 229, 233, 236, 243, 251, 252, 257, 261, 265, 276, 285, 291, 298, 306, 309, 309, 317, 333, 346, 348, 349, 356, 372, 381, 381, 400, 417, 424, 424, 426, 431, 466, 469, 507, 539, 552, 553, 575, 601, 607, 631, 640, 648, 651, 727, 787, 881, 883], "frequencies_at_zone_boundary_cm-1": {"q = (1, 0, 0)": [28, 31, 32, 32, 46, 53, 60, 65, 67, 69, 74, 76, 78, 83, 87, 93, 93, 103, 103, 107, 115, 119, 130, 140, 141, 142, 153, 160, 163, 169, 198, 204, 211, 219, 224, 228, 231, 233, 244, 248, 252, 255, 262, 263, 271, 284, 287, 289, 300, 309, 310, 311, 323, 336, 345, 354, 362, 371, 382, 385, 400, 403, 416, 418, 423, 424, 431, 467, 509, 540, 548, 554, 566, 601, 605, 609, 631, 641, 651, 654, 784, 787, 881, 883], "q = (0, 0, 1/2)": [32, 32, 45, 45, 55, 55, 62, 62, 63, 63, 75, 75, 87, 87, 111, 111, 124, 124, 127, 127, 133, 133, 147, 147, 158, 158, 171, 171, 174, 174, 183, 183, 200, 200, 216, 216, 230, 230, 230, 230, 251, 251, 265, 265, 283, 283, 298, 298, 319, 319, 326, 326, 345, 345, 349, 349, 369, 369, 378, 378, 410, 410, 427, 427, 448, 448, 450, 450, 472, 472, 538, 538, 599, 599, 606, 606, 656, 656, 663, 663, 832, 832, 846, 846], "q = (1/2, 1/2, 0)": [37, 39, 43, 52, 55, 58, 62, 63, 68, 70, 72, 76, 82, 90, 102, 110, 122, 122, 126, 126, 134, 138, 146, 148, 150, 154, 161, 170, 180, 186, 193, 210, 210, 217, 221, 232, 235, 237, 256, 259, 259, 266, 271, 274, 277, 280, 296, 296, 301, 309, 317, 320, 328, 328, 343, 348, 362, 364, 368, 368, 370, 372, 410, 430, 440, 440, 458, 462, 498, 500, 532, 532, 612, 616, 625, 630, 637, 638, 682, 685, 826, 834, 843, 850], "q = (1, 0, 1/2)": [44, 44, 46, 46, 53, 53, 56, 56, 68, 68, 70, 70, 89, 89, 112, 112, 124, 124, 132, 132, 137, 137, 145, 145, 155, 155, 168, 168, 173, 173, 184, 184, 201, 201, 213, 213, 229, 229, 238, 238, 252, 252, 260, 260, 270, 270, 307, 307, 315, 315, 332, 332, 341, 341, 356, 356, 363, 363, 376, 376, 416, 416, 426, 426, 441, 441, 452, 452, 475, 475, 539, 539, 599, 599, 606, 606, 659, 659, 659, 659, 832, 832, 846, 846], "q = (1/2, 1/2, 1/2)": [45, 45, 48, 48, 60, 60, 62, 62, 65, 65, 67, 67, 85, 85, 114, 114, 120, 120, 125, 125, 130, 130, 134, 134, 143, 143, 164, 164, 182, 182, 208, 208, 222, 222, 231, 231, 242, 242, 255, 255, 283, 283, 287, 287, 299, 299, 305, 305, 314, 314, 326, 326, 332, 332, 336, 336, 376, 376, 386, 386, 417, 417, 426, 426, 453, 453, 455, 455, 510, 510, 514, 514, 550, 550, 559, 559, 657, 657, 662, 662, 836, 836, 840, 840]}, "dispersion_cm-1": {"(ζ, 0, 0)": {"ζ = 0": [0, 0, 0, 39, 44, 46, 59, 69, 70, 72, 75, 76, 82, 86, 87, 93, 93, 100, 106, 107, 119, 121, 135, 139, 141, 143, 148, 153, 165, 169, 200, 204, 210, 214, 228, 229, 233, 236, 243, 251, 252, 257, 261, 261, 270, 285, 290, 291, 298, 306, 309, 309, 317, 346, 348, 348, 356, 372, 381, 381, 400, 403, 417, 424, 424, 426, 431, 466, 507, 539, 552, 553, 565, 601, 605, 609, 631, 640, 651, 654, 784, 787, 881, 883], "ζ = 1/2*": [17, 18, 24, 37, 45, 51, 59, 68, 68, 70, 76, 76, 81, 84, 87, 93, 93, 101, 106, 106, 117, 120, 135, 139, 139, 141, 151, 157, 164, 169, 199, 204, 212, 216, 227, 229, 231, 233, 246, 248, 252, 256, 261, 262, 270, 284, 288, 290, 299, 309, 309, 310, 320, 341, 346, 352, 359, 371, 381, 382, 400, 403, 418, 421, 424, 425, 431, 467, 508, 540, 550, 554, 566, 601, 605, 609, 631, 641, 651, 654, 784, 787, 881, 883], "ζ = 1": [28, 31, 32, 32, 46, 53, 60, 65, 67, 69, 74, 76, 78, 83, 87, 93, 93, 103, 103, 107, 115, 119, 130, 140, 141, 142, 153, 160, 163, 169, 198, 204, 211, 219, 224, 228, 231, 233, 244, 248, 252, 255, 262, 263, 271, 284, 287, 289, 300, 309, 310, 311, 323, 336, 345, 354, 362, 371, 382, 385, 400, 403, 416, 418, 423, 424, 431, 467, 509, 540, 548, 554, 566, 601, 605, 609, 631, 641, 651, 654, 784, 787, 881, 883]}, "(0, ζ, 0)": {"ζ = 0": [0, 0, 0, 39, 42, 44, 46, 59, 69, 70, 72, 82, 86, 87, 93, 93, 100, 103, 106, 107, 113, 120, 121, 139, 139, 144, 148, 152, 154, 165, 200, 204, 212, 226, 227, 228, 231, 236, 243, 251, 252, 257, 261, 265, 276, 285, 291, 298, 306, 308, 309, 317, 333, 346, 348, 349, 355, 372, 381, 381, 389, 400, 417, 424, 424, 426, 431, 469, 477, 508, 539, 553, 575, 601, 607, 628, 640, 648, 651, 727, 751, 787, 881, 883], "ζ = 1/2*": [37, 39, 43, 53, 55, 59, 61, 64, 68, 71, 71, 77, 80, 92, 99, 111, 120, 124, 126, 126, 134, 138, 146, 148, 150, 153, 161, 171, 180, 183, 197, 209, 210, 217, 220, 232, 235, 237, 256, 258, 259, 266, 271, 274, 278, 279, 296, 296, 299, 311, 315, 322, 324, 332, 341, 348, 362, 365, 366, 368, 370, 371, 410, 430, 439, 441, 458, 462, 496, 501, 532, 532, 611, 617, 624, 632, 634, 640, 682, 685, 826, 834, 843, 850], "ζ = 1": [28, 31, 32, 32, 46, 53, 60, 65, 67, 69, 74, 76, 78, 83, 87, 93, 93, 103, 103, 107, 115, 119, 130, 140, 141, 142, 153, 160, 163, 169, 198, 204, 211, 219, 224, 228, 231, 233, 244, 248, 252, 255, 262, 263, 271, 284, 287, 289, 300, 309, 310, 311, 323, 336, 345, 354, 362, 371, 382, 385, 400, 403, 416, 418, 423, 424, 431, 467, 509, 540, 548, 554, 566, 601, 605, 609, 631, 641, 651, 654, 784, 787, 881, 883]}, "(0, 0, ζ)": {"ζ = 0": [0, 0, 0, 39, 42, 44, 49, 63, 70, 70, 72, 75, 82, 86, 87, 93, 93, 100, 107, 110, 113, 120, 130, 139, 140, 143, 148, 152, 153, 166, 200, 204, 210, 214, 227, 229, 233, 236, 237, 243, 251, 253, 261, 265, 276, 285, 291, 298, 306, 309, 309, 315, 333, 343, 348, 349, 356, 371, 381, 381, 400, 409, 422, 424, 426, 431, 452, 466, 469, 507, 539, 552, 553, 575, 607, 631, 640, 648, 651, 727, 740, 791, 881, 883], "ζ = 1/4*": [25, 26, 39, 45, 48, 50, 54, 64, 66, 71, 71, 74, 86, 86, 96, 103, 115, 118, 118, 123, 127, 130, 138, 142, 144, 152, 152, 157, 162, 165, 182, 200, 200, 209, 214, 218, 222, 231, 241, 246, 253, 268, 268, 273, 281, 286, 299, 300, 302, 311, 313, 327, 331, 343, 344, 350, 355, 366, 377, 386, 412, 412, 419, 429, 433, 436, 460, 460, 460, 494, 540, 547, 559, 568, 634, 638, 639, 645, 656, 707, 759, 811, 872, 873], "ζ = 1/2": [32, 32, 45, 45, 55, 55, 62, 62, 63, 63, 75, 75, 87, 87, 111, 111, 124, 124, 127, 127, 133, 133, 147, 147, 158, 158, 171, 171, 174, 174, 183, 183, 200, 200, 216, 216, 230, 230, 230, 230, 251, 251, 265, 265, 283, 283, 298, 298, 319, 319, 326, 326, 345, 345, 349, 349, 369, 369, 378, 378, 410, 410, 427, 427, 448, 448, 450, 450, 472, 472, 538, 538, 599, 599, 606, 606, 656, 656, 663, 663, 832, 832, 846, 846]}}, "density_of_states": {"bin_width_cm-1": 50, "percent_of_modes": [5, 12, 13, 8, 9, 10, 10, 7, 7, 3, 3, 3, 4, 3, 0, 1, 2, 2]}, "mean_frequency_cm-1": 303, "mean_frequency_by_element_cm-1": {"Pb": 76, "Bi": 97, "Nb": 250, "O": 386}, "debye_temperature_of_the_mean_frequency_K": 582, "widest_gap_cm-1": 0, "zero_point_energy_meV_per_atom": 56.4, "vibrational_free_energy_meV_per_atom": {"50 K": 56, "100 K": 53, "200 K": 39, "298 K": 17, "600 K": -88, "1000 K": -284}, "vibrational_entropy_J_per_K_mol_atoms": {"50 K": 3.1, "100 K": 8.3, "200 K": 17.8, "298 K": 25.2, "600 K": 40.7, "1000 K": 52.9}, "isochoric_heat_capacity_J_per_K_mol_atoms": {"50 K": 5.0, "100 K": 10.3, "200 K": 17.0, "298 K": 20.2, "600 K": 23.5, "1000 K": 24.4}, "isochoric_specific_heat_at_298_K_J_per_g_K": 0.297, "mean_on_site_force_constant_N_per_m": {"Pb": 101, "Bi": 185, "Nb": 475, "O": 177}, "rms_displacement_along_one_axis_at_298_K_Å": {"Pb": 0.1, "Bi": 0.098, "Nb": 0.069, "O": 0.099}, "rms_displacement_along_one_axis_at_0_K_Å": {"Pb": 0.036, "Bi": 0.034, "Nb": 0.033, "O": 0.061}, "rms_displacement_by_axis_at_298_K_Å": {"Pb": {"a": 0.102, "b": 0.108, "c": 0.09}, "Bi": {"a": 0.103, "b": 0.091, "c": 0.1}, "Nb": {"a": 0.081, "b": 0.063, "c": 0.063}, "O": {"a": 0.102, "b": 0.101, "c": 0.095}}}, "ground_state": {"method": "r²SCAN", "program": "dft", "energy_above_hull_meV_per_atom": 0, "magnetic_order": "none"}, "notes_on_the_results": {"notes": ["The optical frequencies at Γ are without the shift of the longitudinal modes, which takes none above the highest.", "The zone's boundary is listed only where a wave doubles the cell. The softest mode there has 93% of its kinetic energy on Bi, and moves the atoms mostly along b. Bi moves furthest.", "The spectrum has no gap wider than 6 cm⁻¹.", "The remaining notes are on the crystal's structure and ground state.", "Without spin–orbit coupling, a wide gap in r²SCAN of an oxide of Bi is typically within about 10% of the measured edge of absorption."]}, "run_times": {"this_property": ["r²SCAN single point (28 atoms, 72 k-points): 88 s on 4 vCPUs (Intel Xeon).", "r²SCAN single point, 195 runs: from 12 s (28 atoms, 72 k-points) to 5.2 min (56 atoms, 36 k-points) on 16 vCPUs, summing to 4.1 h.", "r²SCAN DFPT permittivity and Born charges with their ground state (28 atoms, 36 k-points, further k-points of its own for the field's response): 8.0 min on 4 vCPUs (AMD EPYC 7R43).", "phonopy, phonon spectrum and thermal properties from given force constants (28 atoms): 7 s on 4 vCPUs (AMD EPYC).", "phonopy, phonon density of states from given force constants (28 atoms): 3 s on 4 vCPUs (AMD EPYC).", "phonopy, phonon dispersion from given force constants (28 atoms): 2 s on 4 vCPUs (AMD EPYC).", "Together these used 66 vCPU-hours."]}}